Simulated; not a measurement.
{"formula": "Pt5SnP", "space_group": "P4/mmm", "property": "electric field gradients and quadrupole couplings", "method": {"name": "r²SCAN", "program": "dft", "known_error": "In our tests on 74 crystals, 83 quadrupole couplings of various elements lay typically 10% from the measured ones, and within 25% four times in five, though small ones can be far off."}, "notes": ["The gradients are for atoms at rest. Vzz is the tensor's principal value of largest size. A site's number counts its element's sites in the structure's order.", "Spin–orbit coupling is left out, which can move the gradients at and beside Pt and Sn. In our tests it moved some heavy elements' by next to nothing, and Bi's in Bi₂Se₃ by over half."], "caution": "Some of these results are doubtful; see the notes after them.", "values": {"sites": {"Pt1": {"Vzz_1e21_V_per_m2": null}, "Pt2": {"Vzz_1e21_V_per_m2": null}, "Sn": {"Vzz_1e21_V_per_m2": 5.19, "asymmetry": 0.0}, "P": {"Vzz_1e21_V_per_m2": 0.9, "asymmetry": 0.0, "Vzz_axis": "along c"}}}, "structure": {"cell": {"a": 3.955, "c": 7.109}, "sites": [["Pt", "1a", 0, 0, 0], ["Pt", "4i", 0, 0.5, 0.2997], ["Sn", "1c", 0.5, 0.5, 0], ["P", "1b", 0, 0, 0.5]], "relaxed_in": "r²SCAN", "starting_structure": "a calculated one from the Materials Project"}, "ground_state": {"method": "r²SCAN", "program": "dft", "energy_above_hull_meV_per_atom": 19, "magnetic_order": "none"}, "notes_on_the_results": {"notes": ["In 10²¹ V/m², Vzz comes out as −7.0 (asymmetry 0.00) at Pt1 and −4.47 (asymmetry 0.67) at Pt2. That isn't given as a value, since it's what is left of large parts that cancel, on which our codes have disagreed.", "By Löwdin's projections, P's p orbital along the axis of Vzz holds 1.17 electrons, and the two across it 1.19 each on average. These counts move charge from anions to cations, so they compare only between sites with like neighbours, and to about 0.03 electron. So small an imbalance says little about the gradient.", "At Sn, a coarser mesh of k-points may change the gradient by up to a quarter, or by 0.04 × 10²¹ V/m² where it is small."]}, "run_times": {"this_property": ["r²SCAN single point with electric field gradients (7 atoms, 3,584 k-points): 11 s on 16 vCPUs (Intel Xeon).", "r²SCAN single point with electric field gradients (7 atoms, 1,690 k-points): 12 s on 4 vCPUs (AMD EPYC).", "r²SCAN single point (7 atoms, 810 k-points): 16 s on 4 vCPUs (Intel Xeon).", "Together these used 4.8 vCPU-minutes."]}}